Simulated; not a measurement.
{"formula": "Rb2KTlBr4", "space_group": "P2/m", "property": "refractive index and optical absorption", "method": {"name": "r²SCAN+rVV10 by independent particles, moved to HSE06's gap, without excitons, local fields, phonons or spin–orbit coupling", "program": "dft", "known_error": "In our tests on 54 crystals with direct gaps over 1.2 eV, it missed the refractive index measured below the gap by 3% on average, while Abbe numbers were about a quarter too high, and absorption near the edge was often only half the measured."}, "notes": ["If p, d or f levels of Tl form a band edge, spin–orbit coupling mixes them, which can shrink the spread between polarisations.", "The onsets share the error of HSE06's gap. In our tests on ten halides of Tl or Pb, HSE06 without spin–orbit coupling missed the measured gap by 0.3 eV on average, either way.", "In our tests on five halides of Tl or Pb, HSE06's gap with the coupling was 0.4 to 1.0 eV narrower than the measured one.", "Coordinates of k are in the reciprocal axes of the conventional cell.", "The remaining notes are on the crystal's structure and ground state.", "Without spin–orbit coupling, the gap in r²SCAN+rVV10 of a halide of Tl or Pb is typically about 10% too narrow.", "With spin–orbit coupling a gap in r²SCAN+rVV10 is usually too narrow, so it needn't be nearer the real one than the gap without."], "caution": "Some of these results are doubtful; see the notes after them.", "values": {"refractive_index_at_long_wavelengths": 1.74, "electronic_permittivity": 3.04, "refractive_index_at_589_nm": 1.79, "birefringence_at_long_wavelengths": 0.008, "birefringence_at_589_nm": 0.009, "abbe_number": 26, "onset_of_direct_absorption_at_1_per_μm_eV": 4.7, "onset_above_band_gap_eV": 0.08, "onset_of_direct_absorption_at_10_per_μm_eV": 5.22, "direct_absorption_at_589_nm_per_μm": 0, "efficiency_of_an_ideal_solar_cell_0.5_μm_thick_by_direct_absorption_percent": 0.0}, "structure": {"cell": {"a": 8.201, "b": 4.742, "c": 8.236, "beta": 109.42}, "sites": [["Rb", "1a", 0, 0, 0], ["Rb", "1f", 0, 0.5, 0.5], ["K", "1e", 0.5, 0.5, 0], ["Tl", "1g", 0.5, 0, 0.5], ["Br", "2m", 0.2613, 0, 0.7563], ["Br", "2n", 0.2591, 0.5, 0.25]], "relaxed_in": "r²SCAN+rVV10", "starting_structure": "a calculated one from the Alexandria database"}, "ground_state": {"method": "r²SCAN+rVV10", "program": "dft", "energy_above_hull_meV_per_atom": 13, "magnetic_order": "none"}, "notes_on_the_results": {"notes": ["Every transition is moved up by 0.53 eV, which makes the least direct gap 4.65 eV, as in HSE06. The band gap in HSE06 is 4.61 eV, and without phonons nothing is absorbed between the two.", "The transition across r²SCAN+rVV10's least direct gap, at the zone-boundary point k = (0.5, 0, 0), is allowed: its Kane energy 2|p|²/m is 1.37 eV, as a mean over polarisations.", "Some polarisation reaches 1 per μm at 4.66 eV, and at 5.05 eV all of them do, a spread of 0.39 eV. The first polarisation lies nearly perpendicular to the bc plane and the last along b, 90° apart.", "Up to 12 eV, the mean ε₂, smoothed by 0.1 eV, has peaks of 2.8 at 5.7 eV, 5.0 at 6.4 eV, 2.9 at 7.6 eV and 3.1 at 9.4 eV.", "Spin–orbit coupling, which is left out, narrows the least direct gap by 0.25 eV, and may move the onsets by as much."]}, "run_times": {"this_property": ["HSE06 single point with band energies (8 atoms, 16 k-points, bands at 2 k-points): 19 s on 16 vCPUs (Intel Xeon).", "r²SCAN+rVV10 single point with independent-particle optics (8 atoms, 54 k-points, 86 bands, k·p interpolation between the k-points): 72 s on 4 vCPUs (Intel Xeon).", "r²SCAN+rVV10 single point with independent-particle optics (8 atoms, 54 k-points, 1 k-point for the optics, 24 empty bands): 37 s on 4 vCPUs (Intel Xeon).", "Together these used 12 vCPU-minutes."]}}